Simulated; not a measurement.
{"formula": "Ba2Pt3O8", "space_group": "C2/m", "property": "electronic permittivity and Born charges", "method": {"name": "HSE06 perturbation theory, with the ions held, on the structure from r²SCAN", "program": "dft", "known_error": "In our tests of HSE06 on 19 crystals without moments, the electronic permittivity was typically 2% from the measured one, and at worst 35% too low."}, "notes": ["The indices and the reflectance, at normal incidence, hold well below the gap and above the vibrations, and the polarisability is by Clausius and Mossotti's relation. A single permittivity is a mean over directions, and the single index and the reflectance follow from the mean electronic permittivity. The principal indices are listed lowest first, and the birefringence is their spread.", "Tensors have x along a and y in the plane of a and b, and a Born tensor is that of the atom at its site's listed position, with a row for each direction of the field. An element's sites are numbered in the structure's order.", "The structure's stability wasn't tested in HSE06.", "The values leave out spin–orbit coupling.", "The remaining notes are on the crystal's structure and ground state.", "In our tests on compounds of Rh, Ir, Pd, Pt or Au with oxygen or a halogen, the gap in r²SCAN was typically 30 to 50% narrower than HSE06's, which may itself be too wide."], "caution": "Some of these results are doubtful; see the notes after them.", "structure": {"cell": {"a": 12.284, "b": 6.353, "c": 5.442, "beta": 109.95}, "sites": [["Ba", "4i", 0.2812, 0, 0.8282], ["Pt", "2a", 0, 0, 0], ["Pt", "4h", 0, 0.2519, 0.5], ["O", "4i", 0.0845, 0, 0.3973], ["O", "4i", 0.4086, 0, 0.5499], ["O", "8j", 0.0927, 0.2213, 0.8863]], "relaxed_in": "r²SCAN", "starting_structure": "a calculated one from the Alexandria database"}, "values": {"electronic_permittivity": 4.77, "refractive_index": 2.18, "principal_refractive_indices": [1.911, 2.3, 2.317], "birefringence": 0.405, "reflectance_below_the_gap": 0.138, "electronic_polarisability_Å3_per_formula_unit": 26.5, "electronic_permittivity_tensor": [[3.81, 0, -0.48], [0, 5.37, 0], [-0.48, 0, 5.14]], "born_charges_e": [{"site": "Ba", "mean": 2.94, "tensor": [[3.72, 0, 0.44], [0, 2.48, 0], [0.54, 0, 2.62]]}, {"site": "Pt1", "mean": 3.06, "tensor": [[2.34, 0, -1.94], [0, 2.61, 0], [-2.29, 0, 4.23]]}, {"site": "Pt2", "mean": 3.15, "tensor": [[1.03, 0, -0.38], [0, 4.78, 0], [-0.23, 0, 3.63]]}, {"site": "O1", "mean": -2.04, "tensor": [[-1.11, 0, 0.32], [0, -2.7, 0], [0.13, 0, -2.32]]}, {"site": "O2", "mean": -1.69, "tensor": [[-1.58, 0, 0.48], [0, -2.65, 0], [0.6, 0, -0.83]]}, {"site": "O3", "mean": -1.94, "tensor": [[-1.62, -0.68, 0.06], [-0.79, -1.61, 0.03], [0.05, 0.35, -2.61]]}]}, "ground_state": {"method": "r²SCAN", "program": "dft", "energy_above_hull_meV_per_atom": 36, "magnetic_order": "none"}, "notes_on_the_results": {"notes": ["Where the gap without exact exchange is narrow or closed, as it is here, HSE06's electronic permittivity can be far off.", "The remaining notes are on the crystal's structure and ground state.", "Learned potentials relaxed some other structures of this formula and put them higher, and DFT didn't calculate them, so one may still be lower."]}, "run_times": {"this_property": ["HSE06 single point (13 atoms, 48 k-points): 10 s on 16 vCPUs (AMD EPYC).", "HSE06 DFPT permittivity and Born charges with their ground state (13 atoms, 48 k-points, further k-points of its own for the field's response): 53 s on 16 vCPUs (AMD EPYC).", "Together these used 17 vCPU-minutes."]}}